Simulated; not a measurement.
{"formula": "Er2CdGe2", "space_group": "P4/mbm", "property": "optical response and colour of a metal", "method": {"name": "r²SCAN", "program": "our DFT code", "known_error": "In our tests on 21 metals, its reflectance near 633 nm missed the measured one by 4 percentage points in the median, but by 19 to 28 in copper, TiN and AuAl₂, and in an earlier test by 38 in VN."}, "notes": ["The spectrum is that of independent particles, without local fields or spin–orbit coupling. The free electrons' damping isn't calculated, but taken as 0.1 eV. The transitions between bands are smeared by 0.1 eV, and their lifetimes, which would smooth peaks and dips, are left out.", "A reflectance is a flat surface's at normal incidence, and the colour is that of its mirror reflection in daylight. They and ε are means over polarisations. The film is free-standing and has that mean ε, and the sunlight is AM1.5G. The sphere is far smaller than the wavelength, and a value for a range is a mean over photon energy. The dip is the lowest clear local minimum from 390 to 750 nm, and its place is only rough.", "The 4f electrons of Er are held in the core, so every transition from or to them is missing.", "The lowest plasmon is taken as the first energy at which ε₁ rises through zero with an ε₂ under 2, or under 5 if that zero is sharp. The strongest peak of energy loss can lie far higher. Over 8 eV ε₁ often grazes zero, so the plasmon can be many eV wide, and another zero could have counted. Its energy hasn't been tested against measurement.", "The remaining notes are on the crystal's structure and ground state.", "Er is calculated as trivalent, with its 4f electrons held in the core, so their moment and levels are left out. Its PAW file is pslibrary's, regenerated with an added f projector that was set by agreement with VASP."], "values": {"unscreened_plasma_energy_of_free_electrons_eV": 3.09, "least_unscreened_plasma_energy_over_polarisations_eV": 2.86, "polarisation_of_plasmon_and_onset": "along c", "lowest_plasmon_eV": 15.0, "interband_onset_eV": null, "reflectance_percent": {"450 nm": 50, "550 nm": 49, "633 nm": 47, "650 nm": 46}, "permittivity_at_633_nm": {"ε1": 11, "ε2": 18}, "dip_in_reflectance": {"wavelength_nm": 690, "reflectance_percent": 45}, "interband_ε2": {"0.5 eV": 24, "0.75 eV": 20, "1 eV": 19, "1.25 eV": 20, "1.5 eV": 21, "2 eV": 18, "3 eV": 20, "5 eV": 8.8}, "colour_CIELAB": {"L*": 75, "a*": -1, "b*": -1, "C*": 2}, "sunlight_absorbed_by_an_opaque_piece_percent": 50, "daylight_through_a_10_nm_film_percent": 22, "width_of_hyperbolic_range_eV": 0.0, "absorption_of_a_small_sphere_in_water_um2_per_um3": {"400 to 700 nm": 11, "700 to 1350 nm": 5.0}, "mean_interband_ε2_from_800_to_2500_nm": 20}, "structure": {"cell": {"a": 7.218, "c": 4.142}, "sites": [["Er", "4g", 0.1781, 0.6781, 0], ["Cd", "2b", 0, 0, 0.5], ["Ge", "4h", 0.3782, 0.8782, 0.5]], "relaxed_in": "r²SCAN", "starting_structure": "a calculated one from the Materials Project"}, "ground_state": {"method": "r²SCAN", "program": "our DFT code", "energy_above_hull_meV_per_atom": 0, "magnetic_order_without_4f_moments": "none"}, "notes_on_the_results": {"notes": ["The free electrons' plasma energy is 3.09 eV (2.9 across c and 3.5 along c). The plasmon is given for light polarised along c, where the crystal conducts best. That polarisation's ε₁ first rises through zero at 0.92 eV, but with an ε₂ of 11 that is too damped to count as a plasmon. The lowest zero that is sharp, or has little loss, is the plasmon at 15.00 eV.", "Up to 8 eV, the mean ε₂ of the transitions between bands has a local peak of 20 at 3.0 eV. For light polarised along c, the ε₂ of the transitions between bands is already over 1 at 0.3 eV, the lowest energy that is looked at, so no onset is given. A clear window, in which it stays under 1 just above the plasmon, is looked for only where the plasmon lies under 5 eV.", "At 633 nm, depending on the polarisation, it reflects 48% across c and 45% along c, a contrast of 3 points.", "The absorption of a small sphere of it in water has no strong, clear peak between 0.5 and 5 eV, but rises to 60 μm² per μm³ by 5 eV. The sphere's plasmon needs ε₁ near −3.5 and a small ε₂.", "From 3.12 eV to 4.71 eV, ε₁ is negative for one polarisation and positive for another, and that is the widest of several such stretches. But to count as hyperbolic it has to be larger in size than ε₂ in both, and no such range is 0.05 eV wide. Within that stretch it comes nearest at 3.86 eV, where ε is −5.7 + 16i across c and 3.8 + 11i along c."]}, "run_times": {"this_property": ["Our DFT code, r²SCAN single point with independent-particle optics (10 atoms, 252 k-points, 82 empty bands): 31 min on 4 vCPUs (AMD EPYC)."]}}